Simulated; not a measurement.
{"property": "core-level binding energies and their shifts (XPS)", "surface": "bare Cu(111)", "species": "What this step leaves on the surface.", "step": "Dissociative adsorption, on bare Cu(111): SiH₃(NiPr₂) dissociates at its bond to NiPr₂", "equation": "SiH₃(NiPr₂) → SiH₃* + NiPr₂*", "notation": "A star marks what is bound to the surface. NiPr₂ is diisopropylamido.", "molecules": ["SiH₃(NiPr₂), (diisopropylamino)silane (DIPAS)"], "structure_from": "r²SCAN+rVV10 in our DFT code relaxed it, after a search with a learned potential. In that functional the step's energy is -0.80 eV, where a negative one is downhill. That doesn't show that the step occurs, and the product may have lower forms.", "series": ["Core levels after a step on several surfaces: SiH₃(NiPr₂) dissociates at its bond to NiPr₂, changing the surface", "Core levels after a step on bare Cu(111): SiH₃L dissociates at its bond to L, changing the ligand L"], "slab": "The slab was cut from the bulk crystal, with 4 atomic layers. The lowest 2 are held at the bulk's places. Here its cell has 64 Cu, Si, 17 H, 6 C and N in all, on 0.88 nm², which makes 1.14 of the added species per nm².", "definition": "A binding energy is the energy that takes one electron out of that atom's core shell, with the other electrons relaxed and the nuclei held, as in the main line of an X-ray photoelectron spectrum (XPS). It counts from the Fermi level. For a shift from a gas, the clean face's work function is added. A shift is this line less the other, so that a positive one is a higher binding energy. Its initial-state part is the change in the depth of the shell's Kohn–Sham level without a hole, and its final-state part is the rest, which is negative where the hole is better screened. Satellites, multiplets and vibrations are left out.", "method": "Plane-wave PAW DFT in VASP 6.6.1, in r²SCAN, RPBE and PBEsol, all on that one structure, with a cutoff of 450 eV, real-space projectors, Gaussian smearing of 0.15 eV, a shifted 4×4 mesh, and the Coulomb kernel cut off across the vacuum. The PAW files are Cu, Si_GW, H, C and N_GW. Each energy is the difference of two self-consistent total energies, with and without the hole (ΔSCF). The hole is spherical and has no spin, and the rest of the core is frozen. The runs have no spin. The electron goes to the Fermi level. Our own classical correction, for a charge and its mirror image with the calculated dipole, takes out the repulsion of the hole's periodic images. Charges are Bader's, from critic2, and count the hole's own. They're only a rough guide to a shift, since a hole makes its atom's basin swell, and the border between two atoms of one element moves easily. So a species' gain of Bader electrons overstates what the hole draws from the slab, most of all where its atom is bonded to the surface. A bond here is a distance within about 0.4 Å of the sum of two covalent radii. For H that is 0.3 Å, so a line's fragment may be named without an H that bridges to the surface.", "scale": "The calculation gives only differences, so each functional is made to match one measured line of each element, which no shift depends on: Si 2p3/2 at 107.1 eV in SiH4 gas (our estimate from the 107.3 eV that Ozaki et al., 2016 give for Si 2p, which we take for the doublet's centre); N 1s at 405.52 eV in NH3 gas (as given by Jana and Herbert, 2023); C 1s at 290.84 eV in CH4 gas (as given by Wang and Chong, 2025); Cu 2p3/2 at 932.7 eV from the Fermi level in copper (as given by the X-Ray Data Booklet).", "known_errors": "Our lab check was on faces of metals, clean and with atoms or small molecules. r²SCAN missed 19 measured shifts of the substrate's own top atoms by 0.07 eV on average, or 20% of their mean size (RPBE by 0.06 eV and PBEsol by 0.06 eV), and by 0.1 at most, and had the right sign in 15 of the 15 of 0.2 eV or more. It missed 34 binding energies by 0.20 eV on average, or 0.05% (RPBE by 0.26 eV and PBEsol by 0.27 eV), and by 0.7 at most. In a change of those from one species or surface to another it missed by 0.29 eV, or 23% of the changes' mean size. That met our own marks. It had no case like this one, with such a species on this sort of substrate, so these values' errors may be larger. On the molecules by which we chose the PAW files, r²SCAN's shifts differed on average from those of all-electron PySCF, whose whole core relaxes, by 0.18 eV for Si (7%; 6 molecules; 0.11 eV in the final-state part alone), 0.04 eV for N (1%; 8 molecules; 0.02 eV in the final-state part alone), 0.05 eV for C (1%; 10 molecules; 0.03 eV in the final-state part alone) and 0.09 eV for Cu (16%; 3 molecules; 0.10 eV in the final-state part alone). In tests on Al, Cu or Ru, a line moved by 0.02 eV on average and 0.07 at most with the holes twice as far apart, at the same coverage (6 holes, in PBEsol); by 0.01 eV on average and 0.02 at most with a finer k-mesh (6 holes, in PBEsol); by 0.04 eV on average and 0.14 at most with a cutoff of 600 eV and exact projectors (6 holes, in r²SCAN). At the top of a tall species the holes' distance moved one by 0.11 eV. No thicker slab of a metal was tested. No shift of a surface species from a free molecule was checked against measurements, and such a one also has the error of the face's vacuum level. The lines are for this coverage, and include the field of the species in the other cells. In three PBEsol tests outside metals, a quarter of the coverage moved a line by 0.14 to 0.37 eV, or 14 to 27% of the species' change to the vacuum level. A line also depends on its structure: bonds 0.02 Å shorter moved one molecule's Hf 4f by 0.22 eV.", "substrate": {"about": "Its own lines are of a hole in a supercell of 64 atoms of the bulk crystal, at the slab's calculated lattice. The scales' crystals have lattices of their own, so even a pure metal's line can differ a little from the one that sets its scale.", "binding_energy_eV": {"Cu 2p3/2": {"r²SCAN": 932.8, "RPBE": 932.81, "PBEsol": 932.81}}, "clean_face's_work_function_eV": {"r²SCAN": 4.85, "RPBE": 4.61, "PBEsol": 4.92}, "work_function_with_the_species_in_r²SCAN_eV": 4.01}, "lines": [{"line": "Si 2p3/2", "atom": "Si1", "which_is": "Si in SiH3, bonded to 3 H, and to 3 Cu of the surface", "atoms_like_it_with_itself": 1, "bond_lengths_ang": {"H": [1.49, 1.49, 1.57], "surface Cu": [2.4, 2.41, 2.44]}, "height_over_the_clean_face's_outermost_heavy_atom_ang": 2.0, "binding_energy_eV": {"r²SCAN": 99.65, "RPBE": 99.71, "PBEsol": 99.71}, "shifts": [{"from": "free SiH3(NiPr2)'s Si bonded to 3 H and N", "eV": {"r²SCAN": -1.91, "RPBE": -2.03, "PBEsol": -1.75}, "initial-state_part_in_r²SCAN_eV": 1.15, "final-state_part_in_r²SCAN_eV": -3.06}], "in_r²SCAN": {"bader_charge_without_and_with_the_hole_e": [1.77, 0.85], "species'_gain_of_bader_electrons_with_the_hole": 0.97, "correction_for_the_hole's_images_already_included_eV": -0.01}}, {"line": "N 1s", "atom": "N2", "which_is": "N in C6H14N, bonded to 2 C, and to 2 Cu of the surface", "atoms_like_it_with_itself": 1, "bond_lengths_ang": {"C": [1.48, 1.49], "surface Cu": [2.03, 2.04]}, "height_over_the_clean_face's_outermost_heavy_atom_ang": 1.8, "binding_energy_eV": {"r²SCAN": 397.28, "RPBE": 397.38, "PBEsol": 397.54}, "shifts": [{"from": "free SiH3(NiPr2)'s N bonded to 2 C and Si", "eV": {"r²SCAN": -1.5, "RPBE": -1.6, "PBEsol": -1.35}, "initial-state_part_in_r²SCAN_eV": 1.55, "final-state_part_in_r²SCAN_eV": -3.05}], "in_r²SCAN": {"bader_charge_without_and_with_the_hole_e": [-1.08, -1.13], "species'_gain_of_bader_electrons_with_the_hole": 0.67, "correction_for_the_hole's_images_already_included_eV": -0.02}}, {"line": "C 1s", "atom": "C3", "which_is": "C in C6H14N, bonded to H, N and 2 C", "atoms_like_it_with_itself": 2, "bond_lengths_ang": {"H": [1.12], "N": [1.49], "C": [1.53, 1.53]}, "height_over_the_clean_face's_outermost_heavy_atom_ang": 2.6, "binding_energy_eV": {"r²SCAN": 285.07, "RPBE": 285.08, "PBEsol": 285.11}, "shifts": [{"from": "free SiH3(NiPr2)'s C bonded to H, N and 2 C", "eV": {"r²SCAN": -1.44, "RPBE": -1.6, "PBEsol": -1.4}, "initial-state_part_in_r²SCAN_eV": 1.03, "final-state_part_in_r²SCAN_eV": -2.47}], "in_r²SCAN": {"bader_charge_without_and_with_the_hole_e": [0.34, -0.71], "species'_gain_of_bader_electrons_with_the_hole": 0.57, "correction_for_the_hole's_images_already_included_eV": -0.04}}, {"line": "C 1s", "atom": "C4", "which_is": "C in C6H14N, bonded to 3 H and C", "atoms_like_it_with_itself": 4, "bond_lengths_ang": {"H": [1.09, 1.09, 1.1], "C": [1.53]}, "height_over_the_clean_face's_outermost_heavy_atom_ang": 3.1, "binding_energy_eV": {"r²SCAN": 284.27, "RPBE": 284.31, "PBEsol": 284.23}, "shifts": [{"from": "free SiH3(NiPr2)'s C bonded to 3 H and C", "eV": {"r²SCAN": -1.18, "RPBE": -1.34, "PBEsol": -1.18}, "initial-state_part_in_r²SCAN_eV": 0.85, "final-state_part_in_r²SCAN_eV": -2.03}], "in_r²SCAN": {"bader_charge_without_and_with_the_hole_e": [0.0, -1.09], "species'_gain_of_bader_electrons_with_the_hole": 0.51, "range_of_the_like_atoms'_initial-state_shifts_from_this_one_eV": [0.0, 0.09], "correction_for_the_hole's_images_already_included_eV": -0.08}}, {"line": "Cu 2p3/2", "atom": "Cu5", "which_is": "surface Cu bonded to H and 9 Cu, and to Si of the species", "atoms_like_it_with_itself": 1, "bond_lengths_ang": {"H": [1.79], "Cu": "2.50 to 2.61", "species Si": [2.4]}, "height_over_the_clean_face's_outermost_heavy_atom_ang": 0.1, "binding_energy_eV": {"r²SCAN": 932.97, "RPBE": 932.97, "PBEsol": 932.98}, "shifts": [{"from": "the substrate's own line", "eV": {"r²SCAN": 0.16, "RPBE": 0.16, "PBEsol": 0.17}, "initial-state_part_in_r²SCAN_eV": 0.21, "final-state_part_in_r²SCAN_eV": -0.05}], "in_r²SCAN": {"bader_charge_without_and_with_the_hole_e": [0.06, 0.57], "correction_for_the_hole's_images_already_included_eV": 0.0}}, {"line": "Cu 2p3/2", "atom": "Cu6", "which_is": "surface Cu bonded to H and 9 Cu", "atoms_like_it_with_itself": 2, "bond_lengths_ang": {"H": [1.9], "Cu": "2.42 to 2.60"}, "height_over_the_clean_face's_outermost_heavy_atom_ang": -0.1, "binding_energy_eV": {"r²SCAN": 932.68, "RPBE": 932.67, "PBEsol": 932.67}, "shifts": [{"from": "the substrate's own line", "eV": {"r²SCAN": -0.12, "RPBE": -0.14, "PBEsol": -0.14}, "initial-state_part_in_r²SCAN_eV": -0.3, "final-state_part_in_r²SCAN_eV": 0.18}], "in_r²SCAN": {"bader_charge_without_and_with_the_hole_e": [0.03, 0.52], "correction_for_the_hole's_images_already_included_eV": 0.0}}, {"line": "Cu 2p3/2", "atom": "Cu7", "which_is": "surface Cu bonded to 9 Cu, and to Si of the species", "atoms_like_it_with_itself": 2, "bond_lengths_ang": {"Cu": "2.48 to 2.56", "species Si": [2.44]}, "height_over_the_clean_face's_outermost_heavy_atom_ang": 0.0, "binding_energy_eV": {"r²SCAN": 932.86, "RPBE": 932.87, "PBEsol": 932.86}, "shifts": [{"from": "the substrate's own line", "eV": {"r²SCAN": 0.06, "RPBE": 0.06, "PBEsol": 0.05}, "initial-state_part_in_r²SCAN_eV": 0.06, "final-state_part_in_r²SCAN_eV": 0.0}], "in_r²SCAN": {"bader_charge_without_and_with_the_hole_e": [-0.04, 0.46], "correction_for_the_hole's_images_already_included_eV": 0.0}}, {"line": "Cu 2p3/2", "atom": "Cu8", "which_is": "surface Cu bonded to 9 Cu, and to N of the species", "atoms_like_it_with_itself": 2, "bond_lengths_ang": {"Cu": "2.48 to 2.62", "species N": [2.03]}, "height_over_the_clean_face's_outermost_heavy_atom_ang": 0.2, "binding_energy_eV": {"r²SCAN": 932.46, "RPBE": 932.47, "PBEsol": 932.48}, "shifts": [{"from": "the substrate's own line", "eV": {"r²SCAN": -0.35, "RPBE": -0.34, "PBEsol": -0.33}, "initial-state_part_in_r²SCAN_eV": -0.26, "final-state_part_in_r²SCAN_eV": -0.09}], "in_r²SCAN": {"bader_charge_without_and_with_the_hole_e": [0.19, 0.68], "correction_for_the_hole's_images_already_included_eV": 0.0}}], "agreement_of_the_functionals": {"shifts_whose_sign_they_agree_on": 7, "shifts_whose_sign_they_disagree_on": 0, "other_shifts_within_0.1_eV_of_zero_in_one_or_more": 1, "their_mean_span": "0.12 eV, or 14% of the shifts' mean size"}, "clean_face's_top_atoms'_binding_energies_in_r²SCAN_eV": ["Cu bonded to 9 Cu, 0.0 Å deep: 932.48", "Cu bonded to 12 Cu, 2.0 Å deep: 932.77"], "structure": {"about": "In Å, with z along the outward normal. The atoms with lines are numbered, and the rest of the species and the slab's nearest atoms follow.", "cell_ang": [[10.07, 0.0, 0.0], [-5.035, 8.721, 0.0], [0.0, 0.0, 21.0]], "atoms": ["Si1 0.00 0.00 0.00", "N2 -1.90 4.67 -0.20", "C3 -2.98 4.00 0.57", "C4 0.25 4.35 1.15", "Cu5 1.28 -0.78 -1.87", "Cu6 0.05 5.82 -2.05", "Cu7 -1.28 -0.74 -1.95", "Cu8 -2.53 5.74 -1.81", "H 0.38 1.15 0.87", "H -0.84 -0.88 0.87", "H 1.35 -0.79 -0.08", "C -0.81 5.30 0.58", "C -1.25 6.32 1.63", "C -2.51 2.96 1.59", "C -4.04 4.92 1.17", "H -0.07 3.86 2.07", "H 0.51 3.58 0.42", "H 1.16 4.92 1.37", "H -0.25 5.92 -0.17", "H -1.66 5.83 2.51", "H -1.99 7.00 1.22", "H -0.38 6.90 1.94", "H -3.53 3.39 -0.18", "H -3.37 2.36 1.89", "H -2.11 3.43 2.49", "H -1.76 2.30 1.16", "H -4.36 5.66 0.44", "H -4.91 4.32 1.45", "H -3.70 5.44 2.07", "Cu -3.87 3.55 -2.05", "Cu -1.28 3.60 -1.82", "Cu -0.05 1.42 -1.95", "Cu 1.25 6.51 -4.04", "Cu -0.03 4.31 -4.00", "Cu -1.29 6.49 -3.99", "Cu 2.52 5.79 -2.00", "Cu 1.25 7.97 -2.00", "Cu -2.56 1.41 -1.99", "Cu 3.78 -0.75 -2.01", "Cu -2.52 -0.03 -4.03", "Cu 1.27 -2.22 -3.94", "Cu -1.26 -2.19 -4.01", "Cu 0.00 -0.05 -4.02", "Cu 2.50 1.43 -1.99", "Cu 1.25 3.59 -2.00", "Cu 2.49 -0.04 -4.00", "Cu -0.05 -2.96 -2.00", "Cu -2.53 4.33 -3.98", "Cu -5.07 1.40 -1.99", "Cu -6.34 3.59 -1.99", "Cu 2.49 4.33 -4.03", "Cu 5.02 -0.04 -4.03", "Cu -1.28 2.17 -3.97"]}, "run_times": ["the ground state of a slab in VASP, in PBEsol and then RPBE and then r²SCAN (89 atoms): 2,077 s on 16 vCPUs (AMD EPYC).", "a core hole of a slab in VASP, in PBEsol and then RPBE and then r²SCAN, 8 runs (89 atoms): 1,685 to 3,339 s each on 16 vCPUs (AMD EPYC, Intel Xeon)."]}